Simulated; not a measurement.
{"formula": "Mg3Au4In", "space_group": "P4/mmm", "property": "relaxed structure and formation energy", "method": {"name": "r²SCAN", "program": "dft", "known_error": "On alloys and other crystals with few anions or none in our tests, it missed measured formation enthalpies by 0.05 eV per atom and volumes by 1.5% on average. Its competing phases and elements may have used any of our builds. Put on one zero, their energies agreed within 0.13 meV per atom in nine of ten, but about one magnetic run in fifty ended in another state."}, "notes": ["A learned potential took the relaxation's first steps, and DFT finished it. No distortion of lower symmetry was looked for, except any that an order of spins or orbitals brings, so the crystal may be unstable against one.", "The values with spin–orbit coupling rest on a further run, with no atom moved. All the others leave it out.", "The hull is built from a list of measured and predicted phases of these elements, in the same method. Most of those were relaxed by a learned potential and then loosely by DFT, which in a few left the potential's cell as it was.", "In our tests the cohesive energies of 22 transition metals missed by 0.4 eV per atom on average, and a compound carries its elements' errors in proportion.", "The states at the Fermi level are averaged over about 0.1 eV.", "A label such as Mg1 counts that element's sites, in the structure's order.", "The formation energy is relative to hcp Mg, fcc Au and tetragonal In.", "Our list of phases has no other structure of this formula, so none was compared."], "structure": {"cell": {"a": 4.657, "c": 6.664}, "sites": [["Mg", "1a", 0, 0, 0], ["Mg", "1b", 0, 0, 0.5], ["Mg", "1c", 0.5, 0.5, 0], ["Au", "4i", 0, 0.5, 0.2393], ["In", "1d", 0.5, 0.5, 0.5]], "relaxed_in": "r²SCAN", "before_relaxation": {"source": "a calculated one from the Alexandria database", "space_group": "P4/mmm", "cell": {"a": 4.736, "c": 6.642}, "sites": [["Mg", "1a", 0, 0, 0], ["Mg", "1b", 0, 0, 0.5], ["Mg", "1c", 0.5, 0.5, 0], ["Au", "4i", 0, 0.5, 0.2385], ["In", "1d", 0.5, 0.5, 0.5]]}}, "values": {"formation_energy_eV_per_atom": -0.516, "energy_above_hull_meV_per_atom": 15, "cohesive_energy_eV_per_atom": 3.17, "band_gap_eV": 0.0, "states_at_fermi_level_per_eV_per_atom": 0.25, "unenhanced_sommerfeld_coefficient_mJ_per_K2_per_mol_of_atoms": 0.59, "density_g_per_cm3": 11.21, "volume_Å3_per_atom": 18.06, "magnetic_order": "none", "formation_energy_with_spin_orbit_eV_per_atom": -0.519, "band_gap_with_spin_orbit_eV": 0.0, "states_at_fermi_level_with_spin_orbit_per_eV_per_atom": 0.25, "dimensions_of_bonding": 3, "is_polar": false, "nearest_neighbours_Å": {"Mg–Au": 2.82, "Au–In": 2.91}, "neighbours": {"Mg1": "8 Au at 2.82 Å and 6 Mg (4 at 3.29 and 2 at 3.33 Å)", "Mg2": "8 Au at 2.91 Å, 4 In at 3.29 Å and 2 Mg at 3.33 Å", "Mg3": "8 Au at 2.82 Å, 4 Mg at 3.29 Å and 2 In at 3.33 Å", "Au": "6 Mg (4 at 2.82 and 2 at 2.91 Å), 2 In at 2.91 Å and 5 Au (1 at 3.19 and 4 at 3.29 Å)", "In": "8 Au at 2.91 Å and 6 Mg (4 at 3.29 and 2 at 3.33 Å)"}, "lowest_mixture_of_other_formulas": [{"formula": "MgAu", "space_group": "Pm-3m", "share_of_atoms": 0.5, "formation_energy_eV_per_atom": -0.61, "structure_is_from": "the Materials Project"}, {"formula": "Mg2Au3", "space_group": "I4/mmm", "share_of_atoms": 0.312, "formation_energy_eV_per_atom": -0.533, "structure_is_from": "Alexandria"}, {"formula": "AuIn2", "space_group": "Fm-3m", "share_of_atoms": 0.188, "formation_energy_eV_per_atom": -0.312, "structure_is_from": "the Materials Project"}], "energy_above_that_mixture_meV_per_atom": 15}, "notes_on_the_results": {"notes": ["The relaxed crystal is itself among the listed phases, one from Alexandria.", "No lower state came from starting with parallel spins."]}, "run_times": {"relaxation_and_ground_state": ["The learned potential PET-MAD, first guess at the structure, which DFT may not use (8 atoms): 13 s on 4 vCPUs (Intel Xeon).", "r²SCAN single point, 5 runs (8 atoms): from 7 s (216 k-points, light settings) to 15 s (640 k-points) on 4 vCPUs (AMD EPYC), summing to 54 s.", "r²SCAN relaxation (8 atoms, 256 k-points, 4 steps): 18 s on 4 vCPUs (AMD EPYC).", "r²SCAN single point with band energies (8 atoms, 294 k-points, bands at 157 k-points): 18 s on 4 vCPUs (AMD EPYC).", "r²SCAN single point with density of states (8 atoms, 245 k-points, 1,960-point k-mesh for the density of states): 16 s on 4 vCPUs (AMD EPYC).", "r²SCAN+SOC single point with density of states (8 atoms, 245 k-points, 1,960-point k-mesh for the density of states): 22 s on 16 vCPUs (AMD EPYC).", "Together these used 14 vCPU-minutes."]}}